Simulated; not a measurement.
{"formula": "V2FePt", "space_group": "P4/mmm", "property": "optical response and colour of a metal", "method": {"name": "r²SCAN", "program": "dft", "known_error": "In our tests on 21 metals, its reflectance near 633 nm missed the measured one by 4 percentage points in the median, but by 19 to 28 in copper, TiN and AuAl₂, and in an earlier test by 38 in VN."}, "notes": ["The spectrum is that of independent particles, without local fields or spin–orbit coupling. The free electrons' damping isn't calculated, but taken as 0.1 eV. The transitions between bands are smeared by 0.1 eV, and their lifetimes, which would smooth peaks and dips, are left out.", "A reflectance is a flat surface's at normal incidence, and the colour is that of its mirror reflection in daylight. They and ε are means over polarisations. The film is free-standing and has that mean ε, and the sunlight is AM1.5G. The sphere is far smaller than the wavelength, and a value for a range is a mean over photon energy. The dip is the lowest clear local minimum from 390 to 750 nm, and its place is only rough.", "These are the figures of the magnetic order that is given, and can change much with that order. The plasma energy and colour can be far off if the moments are false.", "The lowest plasmon is taken as the first energy at which ε₁ rises through zero with an ε₂ under 2, or under 5 if that zero is sharp. The strongest peak of energy loss can lie far higher. Over 8 eV ε₁ often grazes zero, so the plasmon can be many eV wide, and another zero could have counted. Its energy hasn't been tested against measurement.", "The remaining notes are on the crystal's structure and ground state.", "r²SCAN puts the magnetic metals Cr, Fe and Co too low in energy beside many of their compounds, so one that has been made can seem unstable, most of all where that element is among its competing phases.", "r²SCAN can give a metal moments that are too large, or that the real one lacks, and can choose the wrong order."], "structure": {"cell": {"a": 3.814, "c": 3.763}, "sites": [["V", "2e", 0, 0.5, 0.5], ["Fe", "1a", 0, 0, 0], ["Pt", "1c", 0.5, 0.5, 0]], "relaxed_in": "r²SCAN", "starting_structure": "a calculated one from the Alexandria database"}, "values": {"unscreened_plasma_energy_of_free_electrons_eV": 5.21, "least_unscreened_plasma_energy_over_polarisations_eV": 4.57, "polarisation_of_plasmon_and_onset": "along c", "lowest_plasmon_eV": 12.31, "interband_onset_eV": null, "reflectance_percent": {"450 nm": 60, "550 nm": 55, "633 nm": 57, "650 nm": 57}, "permittivity_at_633_nm": {"ε1": -0.16, "ε2": 24}, "dip_in_reflectance": {"wavelength_nm": 550, "reflectance_percent": 55}, "interband_ε2": {"0.5 eV": 70, "0.75 eV": 58, "1 eV": 43, "1.25 eV": 33, "1.5 eV": 28, "2 eV": 23, "3 eV": 20, "5 eV": 9.6}, "plasmonic_quality_−ε1/ε2_at_633_nm": 0.01, "colour_CIELAB": {"L*": 80, "a*": 2, "b*": -3, "C*": 4}, "sunlight_absorbed_by_an_opaque_piece_percent": 36, "daylight_through_a_10_nm_film_percent": 19, "width_of_hyperbolic_range_eV": 0.0, "absorption_of_a_small_sphere_in_water_um2_per_um3": {"400 to 700 nm": 11, "700 to 1350 nm": 4.5}, "mean_interband_ε2_from_800_to_2500_nm": 45}, "ground_state": {"method": "r²SCAN", "program": "dft", "energy_above_hull_meV_per_atom": 141, "magnetic_order": "ferrimagnetic"}, "notes_on_the_results": {"notes": ["The free electrons' plasma energy is 5.21 eV (4.6 across c and 6.3 along c). The plasmon is given for light polarised along c, where the crystal conducts best. That polarisation's ε₁ first rises through zero at 3.80 eV, but with an ε₂ of 12 that is too damped to count as a plasmon. The lowest zero that is sharp, or has little loss, is the plasmon at 12.31 eV.", "For light polarised along c, the ε₂ of the transitions between bands is already over 1 at 0.3 eV, the lowest energy that is looked at, so no onset is given. A clear window, in which it stays under 1 just above the plasmon, is looked for only where the plasmon lies under 5 eV.", "At 633 nm, by axis, ε is 0.47 + 25i across c and −1.4 + 21i along c.", "The absorption of a small sphere of it in water has no strong, clear peak between 0.5 and 5 eV, but rises to 57 μm² per μm³ by 5 eV. The sphere's plasmon needs ε₁ near −3.5 and a small ε₂.", "From 1.88 eV to 2.64 eV, ε₁ is negative for one polarisation and positive for another, and that is the widest of several such stretches. But to count as hyperbolic it has to be larger in size than ε₂ in both, and no such range is 0.05 eV wide. Within that stretch it comes nearest at 2.43 eV, where ε is 2.9 + 25i across c and −2.8 + 22i along c."]}, "run_times": {"this_property": ["r²SCAN single point with independent-particle optics (4 atoms, 3,920 k-points, 1,960-point k-mesh for the optics, 70 bands, k·p interpolation between the k-points, spin-polarised): 59 s on 4 vCPUs (AMD EPYC)."]}}